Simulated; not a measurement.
{"formula": "ScMg3Zr2", "space_group": "C2/m", "property": "orbital make-up of the electronic states", "method": {"name": "r²SCAN, with Löwdin's projections of the states", "program": "our DFT code", "known_error": "In our tests on 61 crystals, our DFT code and VASP agreed within 0.05 eV on a centre and 1 point on a share nine times in ten, but another choice of orbitals often changes a share by 10 to 60% of itself, and typically moves a centre by 0.1 eV, or by 0.3 for an early metal's d and 0.7 for a metal's p."}, "notes": ["Our DFT code projects the states on free atoms' orbitals, made orthogonal by Löwdin's method, and our own script averages over energy, so counts and shares are approximate.", "A shell's centre is the mean energy of the middle 80% of its filled states, over all its element's atoms, and its marks are the means around their 10% and 90% points. Its count includes its share of the bonds, so a formally empty shell has one too.", "Energies are from the Fermi level, and states are counted down to −17 eV. A shell may have gaps between its marks, so its centre is a mean and needn't be a level. Weight in a distant band can pull a mark far out, and the centre too.", "Densities of states are of both spins, and are converged to about 5%, except beside narrow peaks and in dips. Those at the Fermi level are averaged over about 0.1 eV, so beside a steep edge they take in its tail.", "The rest of the states lies in shells that aren't named, such as most elements' outer s, or in no orbital, as between the atoms. Most metals' empty p shells aren't projected on, so their neighbours' counts and shares take in part of that weight.", "The d shell of Sc is wide enough to take in part of the neighbours' states, so its weight in the filled states and at the Fermi level can be too high."], "structure": {"cell": {"a": 19.987, "b": 3.165, "c": 10.136, "beta": 120.62}, "sites": [["Sc", "4i", 0.1175, 0, 0.4945], ["Mg", "4i", 0.1111, 0, 0.9847], ["Mg", "4i", 0.4462, 0, 0.3199], ["Mg", "4i", 0.4465, 0, 0.822], ["Zr", "4i", 0.2212, 0, 0.3477], ["Zr", "4i", 0.2265, 0, 0.8524]], "relaxed_in": "r²SCAN", "starting_structure": "a calculated one from the Alexandria database"}, "values": {"filled_shells": {"Sc 3d": {"electrons_per_atom": 2.0, "centre_eV": -1.03, "lower_mark_eV": -2.5, "upper_mark_eV": -0.2}, "Zr 4d": {"electrons_per_atom": 3.3, "centre_eV": -1.29, "lower_mark_eV": -2.5, "upper_mark_eV": -0.3}}, "states_at_the_fermi_level_per_eV_per_atom": 0.9, "mean_states_per_eV_per_atom_in_ranges_from_the_fermi_level": {"−1.5 to 0 eV": 0.84, "−0.3 to 0 eV": 0.89, "0 to 0.3 eV": 0.9, "0 to 1.5 eV": 0.86}, "shares_at_the_fermi_level_percent": {"Zr 4d": 46, "Sc 3d": 23, "the rest": 31}, "states_at_the_fermi_level_per_eV_per_atom_of_its_element": {"Sc 3d": 1.25, "Zr 4d": 1.23}}, "ground_state": {"method": "r²SCAN", "program": "our DFT code", "energy_above_hull_meV_per_atom": 59, "magnetic_order": "none"}, "notes_on_the_results": {"notes": ["Within 1.5 eV of the Fermi level the density of states, per eV and atom and averaged over about 0.1 eV, is highest (1.24) at the upper end of that range. Within 1.5 eV of the Fermi level it is lowest (0.48) at +0.50 eV."]}, "run_times": {"this_property": ["Our DFT code, r²SCAN single point with density of states (12 atoms, 12×12×12 k-mesh, 22×22×22 k-mesh for the density of states): 6.9 min on 16 vCPUs (Intel Xeon)."]}}